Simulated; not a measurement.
{"material": "amorphous Zr₅₆Ba₄₄ oxide", "nominal_atomic_percent": {"Ba": 17.19, "O": 60.94, "Zr": 21.88}, "how_its_cells_were_made": "The learned potential PET-MAD-S 1.6 cooled 6 melts of about 100 atoms (starting temperature 4200 to 4500 K) at 92 to 99 K/ps, with its pressure corrected to DFT's, to 45% of their starting temperature, and then to 300 K in a few ps. VASP, in r²SCAN+rVV10 without spin, then relaxed each glass's atoms and volume at 0 K. Springs kept the hot anions from pairing. So fast a quench leaves more disorder than a real glass has, and the composition may really crystallise or unmix.", "cell": "Number 3 of 6. One cell's values scatter about the glass's.", "atoms_in_the_cell": {"Ba": 18, "O": 62, "Zr": 22}, "structure": {"method": "A learned potential's quench, last relaxed in r²SCAN+rVV10 by our DFT code.", "cubic_cell_side_angstrom": 12.085, "positions_angstrom": {"Ba": [[11.92, 8.12, 2.27], [5.12, 4.25, 11.38], [9.13, 4.24, 3.9], [5.6, 4.34, 3.73], [4.34, 8.33, 8.14], [1.92, 1.84, 10.42], [3.84, 4.36, 7.46], [0.42, 2.75, 5.01], [1.85, 10.73, 5.55], [10.66, 11.87, 8.31], [4.99, 11.03, 11.62], [9.36, 6.19, 0.59], [11.75, 11.41, 0.74], [7.84, 9.52, 7.05], [5.76, 7.51, 1.47], [3.04, 6.84, 4.64], [10.16, 4.32, 8.28], [7.93, 1.59, 6.02]], "O": [[5.47, 5.77, 5.88], [1.04, 9.04, 11.72], [0.55, 7.68, 5.62], [7.45, 6.25, 3.03], [6.7, 12.03, 4.4], [3.28, 9.6, 10.22], [0.67, 11.71, 10.0], [7.13, 9.35, 3.48], [9.45, 10.47, 0.08], [4.46, 1.96, 3.03], [11.76, 8.94, 8.97], [9.11, 11.46, 6.14], [2.82, 11.94, 0.95], [3.21, 3.02, 0.52], [9.22, 8.48, 2.02], [10.89, 6.24, 10.4], [8.38, 6.8, 8.5], [3.09, 3.7, 5.02], [1.64, 7.19, 9.74], [8.87, 1.85, 8.62], [7.26, 2.52, 11.31], [2.41, 5.91, 11.87], [10.86, 2.52, 3.24], [1.12, 10.21, 2.87], [10.97, 4.79, 5.8], [11.05, 6.84, 7.67], [4.93, 11.19, 2.51], [1.94, 9.39, 7.81], [5.62, 9.1, 6.05], [4.09, 5.44, 2.12], [5.36, 2.22, 6.12], [8.7, 7.89, 10.85], [9.82, 11.26, 2.88], [7.3, 11.79, 10.49], [8.01, 4.18, 6.6], [0.82, 4.03, 9.51], [8.54, 6.96, 5.75], [0.14, 4.67, 0.44], [0.77, 1.6, 0.65], [11.76, 11.94, 5.76], [5.97, 5.76, 8.7], [7.01, 5.91, 11.73], [9.46, 3.79, 1.26], [10.2, 1.45, 0.47], [2.59, 6.55, 7.19], [6.57, 9.0, 9.57], [9.33, 9.79, 9.1], [10.25, 6.54, 3.61], [10.12, 8.95, 4.96], [3.55, 8.86, 0.99], [1.44, 6.33, 2.75], [2.15, 0.91, 3.83], [4.32, 11.73, 5.72], [6.92, 9.6, 0.38], [5.06, 1.88, 9.26], [1.32, 3.31, 2.54], [6.63, 0.21, 7.81], [2.85, 1.54, 6.97], [4.78, 7.23, 10.87], [7.42, 0.2, 1.32], [3.66, 9.39, 3.96], [7.31, 2.51, 2.66]], "Zr": [[10.36, 10.93, 4.77], [3.56, 1.8, 4.96], [4.78, 0.86, 7.43], [2.48, 1.7, 1.85], [1.25, 9.85, 9.88], [8.11, 9.92, 10.74], [0.99, 7.62, 7.67], [6.14, 0.78, 2.77], [7.17, 1.38, 9.54], [2.95, 7.87, 11.38], [5.41, 10.31, 4.54], [8.35, 10.33, 1.76], [2.2, 4.95, 1.62], [7.16, 5.86, 6.91], [2.98, 10.32, 2.23], [0.67, 5.53, 10.71], [8.38, 2.1, 0.85], [11.43, 2.92, 1.4], [8.46, 7.76, 3.77], [6.85, 7.02, 10.09], [10.81, 6.78, 5.57], [10.08, 7.8, 9.3]]}}, "density": {"method": "The volume that VASP's r²SCAN+rVV10 gave after the learned potential's quench.", "known_error": "It was 4% from the measured density (root mean square) in 45 oxide glasses and dense films.", "g_per_cm3": 5.15}, "thermal_conductivity": {"method": "Calculated by the harmonic theory of Allen and Feldman, in r²SCAN+rVV10 without spin, by our plane-wave PAW DFT code. That relaxed the cell's atoms again at its volume, to 0.003 eV/Å, and found its force constants by perturbation theory, at 500 eV and Γ. They were interpolated to 4×4×4 wavevectors, with the long-ranged forces of the Born charges. A mode's diffusivity sums its couplings to the others by the heat flux, and we gave that sum's delta function a Gaussian's standard deviation of 0.87 meV, which is four spacings of the lower half of the modes. The modes have Bose–Einstein statistics, and the structure is frozen at every temperature. Anharmonicity, the long free paths of sound waves, any electrons' heat and a film's interfaces are left out.", "known_error": "It usually reads low, and it failed its check on films. For about 55 bulk oxide glasses at room temperature, it gave a median 0.8 of the measured value, and 0.65 to 1.1 for eight in ten. About a quarter of those were measured as diffusivities, which we multiplied by our own heat capacities. For 19 oxide and nitride films the median was 0.8 too, but that range was 0.5 to 1.6, and it predicted the changes between one laboratory's films no better than assuming none. In–Zn and In–Ga–Zn oxides read 0.45 to 0.75, and no oxide of Hf or Zr could be checked. Other temperatures are nearly unchecked, and the cold values can be much lower still, as Si₃N₄'s was at 100 K.", "at_300_k_w_per_m_k": 0.565, "along_x_y_and_z_at_300_k_w_per_m_k": [0.608, 0.517, 0.57], "by_temperature_w_per_m_k": {"100 K": 0.322, "150 K": 0.419, "200 K": 0.486, "250 K": 0.533, "300 K": 0.565, "400 K": 0.604, "500 K": 0.625, "600 K": 0.637}}, "dielectric_response": {"method": "Perturbation theory in r²SCAN+rVV10 by our DFT code, on a shifted 2×2×2 mesh, with the ions' part from the harmonic modes at Γ. One soft mode can dominate that part in a cell.", "known_error": "These weren't themselves checked against measurements. In 356 oxide cells both constants were a median 2% above those of a method in VASP, whose static constant erred by about 25% against measured oxides. That one was 1.6 to 1.8 times too high for five of nine films with much La or Zr, and only 0.4 to 0.6 of the four highest measured constants, those of Nb₂O₅, SrTa₂O₆, LaLuO₃ and a bismuth borate.", "electronic_dielectric_constant": 3.75, "static_dielectric_constant": 17.0, "mean_born_charges_e": {"Ba": 2.74, "O": -2.4, "Zr": 4.53}}, "run_times": ["r²SCAN+rVV10 relaxation, perturbation theory with a field and Allen–Feldman sums in our DFT code (102 atoms): 770 s on 16 vCPUs (AMD EPYC)."]}